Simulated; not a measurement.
{"formula": "PdSnSb", "space_group": "F-43m", "property": "relaxed structure and formation energy", "method": {"name": "r²SCAN", "program": "dft", "known_error": "On compounds other than oxides and halides in our tests, it missed measured formation enthalpies by 0.06 eV per atom and volumes by 1.6% on average. Its competing phases and elements may have used any of our builds. Put on one zero, their energies agreed within 0.13 meV per atom in nine of ten, but about one magnetic run in fifty ended in another state."}, "notes": ["A learned potential took the relaxation's first steps, and DFT finished it. No distortion of lower symmetry was looked for, except any that an order of spins or orbitals brings, so the crystal may be unstable against one.", "The values with spin–orbit coupling rest on a further run, with no atom moved. All the others leave it out.", "The hull is built from a list of measured and predicted phases of these elements, in the same method. Most of those were relaxed by a learned potential and then loosely by DFT, which in a few left the potential's cell as it was.", "In our tests the cohesive energies of 22 transition metals missed by 0.4 eV per atom on average, and a compound carries its elements' errors in proportion.", "The states at the Fermi level are averaged over about 0.1 eV.", "The formation energy is relative to fcc Pd (ferromagnetic in r²SCAN, unlike the real metal; the moments lower that metal by about 10 meV per Pd atom), grey Sn and rhombohedral Sb.", "r²SCAN puts grey tin, the reference for Sn, about 0.1 eV per atom too far below white tin, the metal (against the real difference in Mehl et al., arXiv:2010.07168). So a metal's formation energy can be about 0.1 eV too high for each Sn atom, as our fit to measured intermetallics also finds, with a wide scatter. That changes its energy above the hull only where elemental Sn is a competing phase."], "caution": "Some of these results are doubtful; see the notes after them.", "structure": {"cell": {"a": 6.549}, "sites": [["Pd", "4a", 0, 0, 0], ["Sn", "4c", 0.25, 0.25, 0.25], ["Sb", "4d", 0.75, 0.75, 0.75]], "relaxed_in": "r²SCAN", "before_relaxation": {"source": "a calculated one from the Alexandria database", "space_group": "F-43m", "cell": {"a": 6.59}, "sites": [["Pd", "4a", 0, 0, 0], ["Sn", "4c", 0.25, 0.25, 0.25], ["Sb", "4d", 0.75, 0.75, 0.75]]}}, "values": {"formation_energy_eV_per_atom": -0.265, "energy_above_hull_meV_per_atom": 82, "cohesive_energy_eV_per_atom": 3.57, "band_gap_eV": 0.0, "states_at_fermi_level_per_eV_per_atom": 0.56, "unenhanced_sommerfeld_coefficient_mJ_per_K2_per_mol_of_atoms": 1.32, "density_g_per_cm3": 8.2, "volume_Å3_per_atom": 23.4, "magnetic_order": "none", "formation_energy_with_spin_orbit_eV_per_atom": -0.258, "band_gap_with_spin_orbit_eV": 0.0, "states_at_fermi_level_with_spin_orbit_per_eV_per_atom": 0.57, "dimensions_of_bonding": 3, "is_polar": false, "nearest_neighbours_Å": {"Pd–Sb": 2.84, "Pd–Sn": 2.84}, "neighbours": {"Pd": "4 Sn at 2.84 Å and 4 Sb at 2.84 Å", "Sn": "4 Pd at 2.84 Å and 6 Sb at 3.27 Å", "Sb": "4 Pd at 2.84 Å and 6 Sn at 3.27 Å"}, "lowest_mixture_of_other_formulas": [{"formula": "PdSn", "space_group": "Pnma", "share_of_atoms": 0.444, "formation_energy_eV_per_atom": -0.503, "structure_is_from": "the Materials Project"}, {"formula": "PdSb2", "space_group": "Pa-3", "share_of_atoms": 0.333, "formation_energy_eV_per_atom": -0.344, "structure_is_from": "the Materials Project"}, {"formula": "SnSb", "space_group": "C2/m", "share_of_atoms": 0.222, "formation_energy_eV_per_atom": -0.019, "structure_is_by_analogy": true}], "energy_above_that_mixture_meV_per_atom": 78}, "notes_on_the_results": {"notes": ["In a separate calculation of its elastic constants at 0 K, a strain lowered the structure's energy, so it came out mechanically unstable. These values are for it undistorted.", "The crystal lies 82 meV per atom above another structure of this formula, one built by analogy with a form of PtSnSb, in space group P2_1/c. That structure has a formation energy of −0.347 eV per atom and 23.0 Å³ per atom, and is listed with 12 atoms in its primitive cell. On its own mesh of k-points, that structure's gap is zero in r²SCAN.", "No lower state came from starting with parallel or opposed spins."]}, "run_times": {"relaxation_and_ground_state": ["The learned potential PET-MAD, first guess at the structure, which DFT may not use (3 atoms): 8 s on 4 vCPUs (AMD EPYC).", "r²SCAN single point, 8 runs: from 4 s (3 atoms, 432 k-points, light settings) to 13 s (6 atoms, 256 k-points, spin-polarised, light settings) on 4 vCPUs, summing to 55 s.", "r²SCAN relaxation, 2 runs (3 atoms, 4 steps): 6 s (8×8×8 k-mesh) and 12 s (15×15×15 k-mesh) on 4 vCPUs (AMD EPYC).", "r²SCAN single point with band energies (3 atoms, 9×9×9 k-mesh, bands at 108 k-points): 13 s on 4 vCPUs (Intel Xeon).", "r²SCAN single point with density of states (3 atoms, 2,000 k-points): 8 s on 4 vCPUs (AMD EPYC).", "r²SCAN+SOC single point with density of states (3 atoms, 2,000 k-points): 17 s on 16 vCPUs (Intel Xeon).", "Together these used 11 vCPU-minutes."]}}